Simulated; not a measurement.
{"formula": "Cs4CeAc3Se8", "space_group": "R-3m", "property": "relaxed structure and formation energy", "method": {"name": "r²SCAN+rVV10", "program": "dft", "known_error": "On compounds with a large volume per atom in our tests, it missed measured formation enthalpies by 0.06 eV per atom and volumes by 1.7% on average."}, "notes": ["A learned potential took the relaxation's first steps, and DFT finished it. No distortion of lower symmetry was looked for, except any that an order of spins or orbitals brings, so the crystal may be unstable against one.", "The values with spin–orbit coupling rest on a further run, with no atom moved and the spins started along c. All the others leave it out.", "The hull is built from a list of measured and predicted phases of these elements, in the same method. Most of those were relaxed by a learned potential and then loosely by DFT, which in a few left the potential's cell as it was.", "A label such as Cs1 counts that element's sites, in the structure's order.", "The formation energy is relative to bcc Cs, fcc Ce, fcc Ac and trigonal Se.", "Our list of phases has no other structure of this formula, so none was compared.", "r²SCAN leaves the 4f electron of trivalent Ce at the Fermi level, which can make an insulator a metal. A partly filled 4f shell has several states in r²SCAN, and a calculation can end in one that is up to 0.1 eV per atom above the lowest.", "Actinium has no stable isotope, so this crystal is radioactive.", "r²SCAN+rVV10 can choose the wrong magnetic order, or give one to a crystal that really has none.", "The moment on Ce is the spin alone, without the orbital moment, which opposes the spin and is usually larger."], "caution": "Some of these results are doubtful; see the notes after them.", "values": {"formation_energy_eV_per_atom": -2.079, "energy_above_hull_meV_per_atom": 4, "cohesive_energy_eV_per_atom": 4.62, "band_gap_eV": 1.08, "density_g_per_cm3": 5.51, "volume_Å3_per_atom": 37.4, "magnetic_order": "ferromagnetic", "kind_of_order_is_decided_in_this_method": false, "net_moment_μB_per_formula_unit": 1.0, "formation_energy_with_spin_orbit_eV_per_atom": -2.077, "band_gap_with_spin_orbit_eV": 1.01, "dimensions_of_bonding": 3, "is_polar": false, "nearest_neighbours_Å": {"Ce–Se": 3.03, "Ac–Se": 3.11, "Cs–Se": 3.63}, "neighbours": {"Cs1": "6 Se at 3.70 Å [CsSe₆ octahedron, angles 78 to 102°]", "Cs2": "6 Se at 3.63 Å [CsSe₆ octahedron, angles 75 to 105°]", "Ce": "6 Se at 3.03 Å [CeSe₆ octahedron, angles 86 to 94°]", "Ac": "6 Se (2 at 3.11 and 4 at 3.12 Å) [AcSe₆ octahedron, angles 83 to 97°]", "Se1": "3 Ac at 3.11 Å and 3 Cs at 3.63 Å", "Se2": "1 Ce at 3.03 Å, 2 Ac at 3.12 Å and 3 Cs (2 at 3.63 and 1 at 3.70 Å)"}, "lowest_mixture_of_other_formulas": [{"formula": "CsAcSe2", "space_group": "R-3m", "share_of_atoms": 0.75, "formation_energy_eV_per_atom": -2.103, "structure_is_from": "Alexandria"}, {"formula": "CsCeSe2", "space_group": "R-3m", "share_of_atoms": 0.25, "formation_energy_eV_per_atom": -2.023, "structure_is_by_analogy": true}], "energy_above_that_mixture_meV_per_atom": 4}, "structure": {"cell": {"a": 9.101, "c": 25.023}, "sites": [["Cs", "3a", 0, 0, 0], ["Cs", "9e", 0.5, 0, 0], ["Ce", "3b", 0, 0, 0.5], ["Ac", "9d", 0.5, 0, 0.5], ["Se", "6c", 0, 0, 0.2335], ["Se", "18h", 0.1622, 0.8378, 0.5653]], "relaxed_in": "r²SCAN+rVV10", "before_relaxation": {"source": "a calculated one from the Alexandria database", "space_group": "R-3m", "cell": {"a": 9.199, "c": 25.249}, "sites": [["Cs", "3a", 0, 0, 0], ["Cs", "9e", 0.5, 0, 0], ["Ce", "3b", 0, 0, 0.5], ["Ac", "9d", 0.5, 0, 0.5], ["Se", "6c", 0, 0, 0.2326], ["Se", "18h", 0.1623, 0.8377, 0.5643]]}}, "notes_on_the_results": {"notes": ["Another state ties with parallel spins, which are shown by convention.", "Through its 6 Se, Ce shares edges with 6 Ac. Through its 6 Se, Ac shares edges with 2 Ce and 4 Ac. That count leaves out Cs.", "The magnetic order is undecided, since the lowest states are too close to rank with confidence. The spins lie 9.1 Å or more apart and hardly couple, so they would be paramagnetic at all but the lowest temperatures.", "Whether the band gap is direct is left open, since the calculated cell is nearly 4 copies of a smaller one, whose bands it folds together.", "Beside the open 4f shell of trivalent Ce, the gap in r²SCAN+rVV10 usually opens at the 4f levels, and one of this size was typically a third of HSE06's in our tests."]}, "run_times": {"relaxation_and_ground_state": ["The learned potential PET-MAD, first guess at the structure, which DFT may not use (16 atoms): 12 s on 4 vCPUs (AMD EPYC).", "r²SCAN+rVV10 single point, 4 runs (16 atoms): from 62 s (16 k-points, light settings) to 2.6 min (16 k-points, spin-polarised) on 4 vCPUs (Intel Xeon), summing to 7.2 min.", "r²SCAN+rVV10 single point, 3 runs (32 atoms, spin-polarised, light settings): from 44 s (8 k-points) to 93 s (16 k-points) on 16 vCPUs (Intel Xeon), summing to 3.1 min.", "r²SCAN+rVV10 relaxation, 3 runs (spin-polarised): from 1.7 min (16 atoms, 4×4×4 k-mesh, 2 steps) to 4.6 min (16 atoms, 50 k-points, 9 steps) on 16 vCPUs (Intel Xeon), summing to 9.9 min.", "r²SCAN+rVV10 single point with band energies, 3 runs (16 atoms, spin-polarised): from 37 s (16 k-points, bands at 10 k-points) to 73 s (4×4×4 k-mesh, bands at 26 k-points) on 16 vCPUs, summing to 2.9 min.", "r²SCAN+rVV10+SOC single point with band energies (16 atoms, 16 k-points, bands at 10 k-points): 4.1 min on 16 vCPUs (Intel Xeon).", "Together these used 5.8 vCPU-hours."]}}